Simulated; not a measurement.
{"material": "amorphous Ge₀.₉In₀.₁O₁.₉₅ on InGaP₂", "family": "amorphous insulators on silicon, germanium and other cubic channels", "design": {"channel": "InGaP2", "host": "Ge", "guest": "In", "share": 0.1, "nitrogen": 0}, "what": "one periodic stack of amorphous Ge₀.₉In₀.₁O₁.₉₅ and InGaP₂(001), with two interfaces", "formula": "Ga24In28Ge41O100P40", "method": "A stack is periodic, with two abrupt interfaces on InGaP₂(001), and has no native oxide, interlayer, hydrogen or fixed charge. Both of the channel's faces end in Ga and In. The insulator has just enough extra anions to take the electrons of the faces' cut bonds. The channel is an unstrained, ordered cell of eight atoms, and not a random alloy. The insulator was melted and quenched between the faces by the learned potential PET-MAD, with every mass set to 25 u, under restraints that keep the channel whole, its back bonds free of anions, the anions apart and the film unpolarised. Then r²SCAN relaxed it for up to about eight steps at one k-point, with the channel's inner planes held, and lined up the two sides by the potentials at their atoms. The insulator's edges are medians over 6 cells of the glass alone, which PET-MAD quenched and r²SCAN relaxed. They are from PBE0 with 1/ε∞ of exact exchange, in one snapshot of PET-MAD's zero-point and 300 K vibrations. The channel's edges are HSE06's at r²SCAN's lattice, with the valence edge raised as spin–orbit coupling raises r²SCAN's. The code is our DFT code, but for the channel's lattice and spin–orbit shift and the glass's ε∞, which are VASP's.", "check_against_measurements": {"summary": "This method failed its check, against internal photoemission from one group on 12 channels and photoemission from seven groups on silicon. Between channels, a change in the insulator's conduction edge over the channel's valence edge was 0.68 eV off (root mean square), where 0.5 was allowed and predicting no change gives 0.70. A change of insulator was 0.69 eV off for electrons, against 0.64, and 0.87 for holes, against 0.92. Without silica, both were about twice as far off as predicting no change. Against internal photoemission, the conduction edges of insulators other than silica lay 0.5 eV too low on silicon, on average, and 0.5 eV too high on germanium. Barriers for holes were 0.7 eV too high on average, and Al₂O₃'s and HfO₂'s on silicon 0.9 to 2.3 eV too high. Nine of the alloy channels weren't compared, SiGe among them. The channel's gap, which the barrier for electrons subtracts, is unchecked, as are the density, the permittivity and the bonds.", "properties": {}}, "caveats": ["The potential feels no long-range field, and it sets where the ions near the interface end up, and so the interface's dipole. Melting eight pairs again in r²SCAN moved their mean barriers by up to 0.7 eV, and the standard errors leave that out.", "A stack has a gap if r²SCAN gives it over 0.3 eV at its one k-point. The others are averaged in, and the mean is unsound if they are the majority.", "By our own rule, a cell is partly crystallised if its cations' strongest Bragg peak is over half a perfect crystal's. Glassy ones have 0.15 to 0.4 of it, and some lie between.", "The hybrid's gaps of these glasses can miss those of real films by about 2 eV either way. Silica's is 9.9 eV against a measured 8.9 (Afanas'ev and Stesmans, 2000)."], "this_stack": {"electron_barrier_ev": -0.277, "hole_barrier_ev": 4.806, "r2scan_gap_at_one_k_point_ev": 0.876}, "mean_of_all_stacks": {"electron_barrier_ev": 0.846, "hole_barrier_ev": 3.683, "percent_with_a_gap": 70.0}, "partly_crystallised": false, "strongest_bragg_peak_of_the_cations": 0.181, "mean_atom_of_the_channel_faces": {"bonds_to_insulator_anions": 2.188, "bonds_to_insulator_cations": 0.188, "bonds_along_the_face": 0.0, "share_with_under_four_bonds": 0.0}, "largest_force_left_ev_angstrom": 0.172, "quench_ps": 13.8, "structure_from_learned_potential": {"lattice_angstrom": [[11.355, 0.0, 0.0], [0.0, 11.355, 0.0], [0.0, 0.0, 33.253]], "sites_fractional": [["Ga", 0.9768, 0.979, 0.4255], ["In", 0.2962, 0.2925, 0.4396], ["Ga", 0.9921, 0.4909, 0.4232], ["In", 0.265, 0.7775, 0.4289], ["Ga", 0.5107, 0.9994, 0.4278], ["In", 0.7245, 0.2589, 0.4395], ["Ga", 0.5157, 0.5094, 0.4132], ["In", 0.7613, 0.7632, 0.4149], ["P", 0.1209, 0.3602, 0.3887], ["P", 0.3877, 0.1344, 0.3906], ["P", 0.118, 0.8796, 0.3837], ["P", 0.3818, 0.6389, 0.3827], ["P", 0.6212, 0.3639, 0.3796], ["P", 0.8774, 0.1368, 0.3903], ["P", 0.6079, 0.8782, 0.3803], ["P", 0.898, 0.6246, 0.3793], ["Ga", 0.9996, 0.2455, 0.3443], ["In", 0.2547, 0.0082, 0.3435], ["Ga", 0.0087, 0.7545, 0.3403], ["In", 0.2446, 0.4981, 0.3439], ["Ga", 0.4982, 0.2461, 0.341], ["In", 0.7544, 0.01, 0.3434], ["Ga", 0.4982, 0.7519, 0.3393], ["In", 0.7543, 0.5003, 0.3408], ["P", 0.1144, 0.125, 0.2988], ["P", 0.3856, 0.375, 0.2988], ["P", 0.1144, 0.625, 0.2988], ["P", 0.3856, 0.875, 0.2988], ["P", 0.6144, 0.125, 0.2988], ["P", 0.8856, 0.375, 0.2988], ["P", 0.6144, 0.625, 0.2988], ["P", 0.8856, 0.875, 0.2988], ["Ga", 0.0, 0.0, 0.2561], ["In", 0.25, 0.25, 0.2561], ["Ga", 0.0, 0.5, 0.2561], ["In", 0.25, 0.75, 0.2561], ["Ga", 0.5, 0.0, 0.2561], ["In", 0.75, 0.25, 0.2561], ["Ga", 0.5, 0.5, 0.2561], ["In", 0.75, 0.75, 0.2561], ["P", 0.1144, 0.375, 0.2134], ["P", 0.3856, 0.125, 0.2134], ["P", 0.1144, 0.875, 0.2134], ["P", 0.3856, 0.625, 0.2134], ["P", 0.6144, 0.375, 0.2134], ["P", 0.8856, 0.125, 0.2134], ["P", 0.6144, 0.875, 0.2134], ["P", 0.8856, 0.625, 0.2134], ["Ga", 0.0, 0.25, 0.1707], ["In", 0.25, 0.0, 0.1707], ["Ga", 0.0, 0.75, 0.1707], ["In", 0.25, 0.5, 0.1707], ["Ga", 0.5, 0.25, 0.1707], ["In", 0.75, 0.0, 0.1707], ["Ga", 0.5, 0.75, 0.1707], ["In", 0.75, 0.5, 0.1707], ["P", 0.1144, 0.125, 0.128], ["P", 0.3856, 0.375, 0.128], ["P", 0.1144, 0.625, 0.128], ["P", 0.3856, 0.875, 0.128], ["P", 0.6144, 0.125, 0.128], ["P", 0.8856, 0.375, 0.128], ["P", 0.6144, 0.625, 0.128], ["P", 0.8856, 0.875, 0.128], ["Ga", 0.997, 0.9986, 0.0855], ["In", 0.25, 0.2515, 0.0855], ["Ga", 0.0009, 0.504, 0.0843], ["In", 0.2503, 0.7481, 0.0854], ["Ga", 0.5043, 0.9977, 0.0862], ["In", 0.7466, 0.2525, 0.0833], ["Ga", 0.5053, 0.5012, 0.0846], ["In", 0.7531, 0.7485, 0.0809], ["P", 0.1267, 0.3873, 0.0436], ["P", 0.3846, 0.1185, 0.0465], ["P", 0.1111, 0.8709, 0.0438], ["P", 0.3906, 0.6283, 0.0432], ["P", 0.6133, 0.3827, 0.0387], ["P", 0.8837, 0.1187, 0.0428], ["P", 0.623, 0.8913, 0.0396], ["P", 0.8872, 0.616, 0.0377], ["Ga", 0.0078, 0.2512, 0.0086], ["In", 0.2501, 0.9916, 0.0042], ["Ga", 0.0207, 0.7321, 0.9981], ["In", 0.2651, 0.5059, 0.9959], ["Ga", 0.4912, 0.2434, 0.0028], ["In", 0.7242, 0.0492, 0.9922], ["Ga", 0.4908, 0.774, 0.0037], ["In", 0.79, 0.4539, 0.9928], ["O", 0.6108, 0.9899, 0.7048], ["O", 0.0818, 0.1815, 0.8343], ["O", 0.2165, 0.8094, 0.487], ["Ge", 0.7227, 0.5336, 0.8902], ["Ge", 0.7292, 0.5214, 0.466], ["O", 0.5704, 0.5744, 0.8875], ["O", 0.837, 0.3543, 0.5735], ["O", 0.375, 0.7883, 0.5486], ["O", 0.3822, 0.5739, 0.6946], ["Ge", 0.0529, 0.736, 0.7178], ["O", 0.4957, 0.4384, 0.6213], ["O", 0.1511, 0.7488, 0.5856], ["O", 0.9203, 0.2635, 0.8879], ["O", 0.8177, 0.9513, 0.6371], ["O", 0.2291, 0.1781, 0.7067], ["O", 0.3263, 0.0241, 0.5307], ["O", 0.9124, 0.7893, 0.7046], ["Ge", 0.3951, 0.9402, 0.9259], ["Ge", 0.1246, 0.6713, 0.6312], ["O", 0.4426, 0.2911, 0.7157], ["Ge", 0.0065, 0.2438, 0.7949], ["Ge", 0.7948, 0.6745, 0.5475], ["O", 0.1155, 0.8086, 0.7584], ["O", 0.0286, 0.0428, 0.9083], ["O", 0.4534, 0.7482, 0.7466], ["O", 0.8503, 0.4376, 0.4489], ["Ge", 0.3034, 0.656, 0.5608], ["O", 0.4799, 0.5022, 0.7666], ["O", 0.4972, 0.1987, 0.5726], ["Ge", 0.9603, 0.6726, 0.8634], ["Ge", 0.6126, 0.8496, 0.8217], ["Ge", 0.0273, 0.8888, 0.9178], ["O", 0.8009, 0.253, 0.7155], ["In", 0.4602, 0.4008, 0.506], ["O", 0.0152, 0.1482, 0.7539], ["Ge", 0.6743, 0.0175, 0.8992], ["In", 0.4736, 0.2503, 0.6334], ["O", 0.7251, 0.2168, 0.5035], ["O", 0.0601, 0.3609, 0.6923], ["O", 0.7471, 0.07, 0.7708], ["O", 0.0452, 0.3041, 0.6101], ["O", 0.0258, 0.4052, 0.527], ["O", 0.4131, 0.8984, 0.4595], ["Ge", 0.292, 0.317, 0.7036], ["In", 0.1936, 0.6677, 0.9182], ["Ge", 0.6977, 0.0651, 0.5011], ["O", 0.6894, 0.9083, 0.8607], ["Ge", 0.9742, 0.0341, 0.5148], ["O", 0.628, 0.4095, 0.4723], ["O", 0.3125, 0.0676, 0.9466], ["O", 0.2387, 0.713, 0.8507], ["O", 0.8471, 0.4254, 0.6564], ["Ge", 0.2455, 0.2091, 0.9518], ["O", 0.0986, 0.5429, 0.4604], ["O", 0.7155, 0.7382, 0.659], ["Ge", 0.3856, 0.5248, 0.6459], ["Ge", 0.1017, 0.098, 0.7142], ["O", 0.7392, 0.0773, 0.5678], ["O", 0.9486, 0.66, 0.5482], ["O", 0.5994, 0.8813, 0.5992], ["Ge", 0.4513, 0.1157, 0.5301], ["O", 0.5954, 0.4134, 0.5509], ["O", 0.2387, 0.4174, 0.7389], ["O", 0.6877, 0.1474, 0.8683], ["O", 0.9642, 0.8261, 0.8741], ["O", 0.6078, 0.1769, 0.9749], ["O", 0.3552, 0.9568, 0.8739], ["O", 0.1696, 0.2552, 0.9083], ["O", 0.5438, 0.9833, 0.9244], ["Ge", 0.1662, 0.7216, 0.8009], ["Ge", 0.736, 0.3388, 0.676], ["O", 0.6383, 0.4337, 0.702], ["O", 0.0283, 0.663, 0.8148], ["O", 0.7179, 0.3967, 0.863], ["O", 0.9917, 0.1602, 0.5438], ["O", 0.8106, 0.6267, 0.8594], ["Ge", 0.1457, 0.4702, 0.5036], ["O", 0.4061, 0.4438, 0.4473], ["O", 0.0335, 0.9256, 0.5476], ["O", 0.7505, 0.6418, 0.4988], ["Ge", 0.0501, 0.1783, 0.887], ["O", 0.3142, 0.3706, 0.6539], ["O", 0.8462, 0.2502, 0.8066], ["O", 0.43, 0.5585, 0.5496], ["O", 0.5239, 0.9579, 0.7871], ["O", 0.3815, 0.8734, 0.9754], ["O", 0.0505, 0.0445, 0.47], ["O", 0.4932, 0.7601, 0.8307], ["Ge", 0.6551, 0.9609, 0.7532], ["O", 0.4403, 0.2195, 0.4913], ["O", 0.0265, 0.3892, 0.7801], ["O", 0.3422, 0.5609, 0.9362], ["Ge", 0.3587, 0.8142, 0.8535], ["Ge", 0.5429, 0.3865, 0.7402], ["Ge", 0.5787, 0.7748, 0.6367], ["Ge", 0.3348, 0.8842, 0.5077], ["O", 0.6457, 0.073, 0.4487], ["O", 0.9046, 0.3251, 0.9771], ["O", 0.6929, 0.6183, 0.5813], ["O", 0.5585, 0.6819, 0.965], ["O", 0.3633, 0.9752, 0.7253], ["O", 0.1414, 0.6373, 0.9785], ["O", 0.7823, 0.0114, 0.9346], ["O", 0.7026, 0.831, 0.7781], ["Ge", 0.7379, 0.9442, 0.5913], ["Ge", 0.385, 0.6095, 0.7462], ["O", 0.4653, 0.8356, 0.6657], ["O", 0.158, 0.7289, 0.6783], ["O", 0.6196, 0.2967, 0.7747], ["O", 0.6605, 0.2607, 0.6385], ["O", 0.9694, 0.7668, 0.6239], ["In", 0.6897, 0.2586, 0.5679], ["Ge", 0.7864, 0.2627, 0.8636], ["O", 0.8923, 0.8524, 0.44], ["O", 0.199, 0.5841, 0.5334], ["O", 0.9576, 0.8344, 0.9608], ["O", 0.3492, 0.3082, 0.9723], ["O", 0.7681, 0.5288, 0.9383], ["Ge", 0.8529, 0.8129, 0.6574], ["Ge", 0.7486, 0.2211, 0.7635], ["Ge", 0.5588, 0.536, 0.5814], ["O", 0.1765, 0.8504, 0.9233], ["O", 0.649, 0.6071, 0.4303], ["Ge", 0.0856, 0.4489, 0.7358], ["O", 0.4049, 0.7651, 0.9047], ["O", 0.8302, 0.9889, 0.5009], ["O", 0.1371, 0.1605, 0.9862], ["O", 0.5035, 0.6457, 0.6211], ["Ge", 0.997, 0.4051, 0.6458], ["O", 0.4247, 0.0887, 0.6521], ["Ge", 0.4779, 0.6345, 0.9243], ["Ge", 0.3954, 0.8805, 0.7644], ["O", 0.0237, 0.5847, 0.7278], ["O", 0.043, 0.5918, 0.8968], ["Ge", 0.9745, 0.3026, 0.5617], ["O", 0.0681, 0.9808, 0.6883], ["Ge", 0.4628, 0.9794, 0.6842], ["O", 0.2555, 0.362, 0.4981], ["O", 0.2792, 0.6024, 0.6152], ["O", 0.2931, 0.863, 0.8025], ["Ge", 0.0003, 0.7934, 0.5697], ["O", 0.0464, 0.5417, 0.6299], ["O", 0.5632, 0.0096, 0.5204], ["O", 0.8131, 0.827, 0.564], ["O", 0.2538, 0.618, 0.7732]]}, "structure_after_r2scan": {"lattice_angstrom": [[11.355, 0.0, 0.0], [0.0, 11.355, 0.0], [0.0, 0.0, 33.253]], "sites_fractional": [["Ga", 0.9742, 0.9739, 0.4258], ["In", 0.2855, 0.2919, 0.4349], ["Ga", 0.9887, 0.4873, 0.4243], ["In", 0.2633, 0.7714, 0.4279], ["Ga", 0.5032, 0.9904, 0.4272], ["In", 0.7293, 0.2525, 0.4394], ["Ga", 0.5108, 0.5039, 0.4114], ["In", 0.7549, 0.7568, 0.4157], ["P", 0.1151, 0.3604, 0.3876], ["P", 0.3854, 0.1312, 0.3908], ["P", 0.1163, 0.8765, 0.3843], ["P", 0.3791, 0.635, 0.382], ["P", 0.6215, 0.3586, 0.3801], ["P", 0.8785, 0.134, 0.3909], ["P", 0.6037, 0.8724, 0.3802], ["P", 0.8962, 0.6227, 0.3808], ["Ga", 0.9963, 0.2436, 0.3431], ["In", 0.2529, 0.0058, 0.3433], ["Ga", 0.0062, 0.7525, 0.3403], ["In", 0.2423, 0.4956, 0.3427], ["Ga", 0.4971, 0.2438, 0.3407], ["In", 0.7521, 0.0071, 0.3438], ["Ga", 0.4959, 0.7486, 0.3383], ["In", 0.7526, 0.4979, 0.3409], ["P", 0.1144, 0.125, 0.2988], ["P", 0.3856, 0.375, 0.2988], ["P", 0.1144, 0.625, 0.2988], ["P", 0.3856, 0.875, 0.2988], ["P", 0.6144, 0.125, 0.2988], ["P", 0.8856, 0.375, 0.2988], ["P", 0.6144, 0.625, 0.2988], ["P", 0.8856, 0.875, 0.2988], ["Ga", 0.0, 0.0, 0.2561], ["In", 0.25, 0.25, 0.2561], ["Ga", 0.0, 0.5, 0.2561], ["In", 0.25, 0.75, 0.2561], ["Ga", 0.5, 0.0, 0.2561], ["In", 0.75, 0.25, 0.2561], ["Ga", 0.5, 0.5, 0.2561], ["In", 0.75, 0.75, 0.2561], ["P", 0.1144, 0.375, 0.2134], ["P", 0.3856, 0.125, 0.2134], ["P", 0.1144, 0.875, 0.2134], ["P", 0.3856, 0.625, 0.2134], ["P", 0.6144, 0.375, 0.2134], ["P", 0.8856, 0.125, 0.2134], ["P", 0.6144, 0.875, 0.2134], ["P", 0.8856, 0.625, 0.2134], ["Ga", 0.0, 0.25, 0.1707], ["In", 0.25, 0.0, 0.1707], ["Ga", 0.0, 0.75, 0.1707], ["In", 0.25, 0.5, 0.1707], ["Ga", 0.5, 0.25, 0.1707], ["In", 0.75, 0.0, 0.1707], ["Ga", 0.5, 0.75, 0.1707], ["In", 0.75, 0.5, 0.1707], ["P", 0.1144, 0.125, 0.128], ["P", 0.3856, 0.375, 0.128], ["P", 0.1144, 0.625, 0.128], ["P", 0.3856, 0.875, 0.128], ["P", 0.6144, 0.125, 0.128], ["P", 0.8856, 0.375, 0.128], ["P", 0.6144, 0.625, 0.128], ["P", 0.8856, 0.875, 0.128], ["Ga", 0.9968, 0.9983, 0.0861], ["In", 0.2513, 0.2499, 0.086], ["Ga", 0.0006, 0.5033, 0.085], ["In", 0.2496, 0.7487, 0.0862], ["Ga", 0.5052, 0.9967, 0.0862], ["In", 0.7459, 0.2524, 0.0833], ["Ga", 0.5053, 0.5001, 0.0851], ["In", 0.7518, 0.7485, 0.0819], ["P", 0.1253, 0.3846, 0.0443], ["P", 0.3859, 0.1177, 0.0463], ["P", 0.1085, 0.8693, 0.0445], ["P", 0.389, 0.6269, 0.0444], ["P", 0.6117, 0.3819, 0.0384], ["P", 0.883, 0.1171, 0.043], ["P", 0.6228, 0.889, 0.0395], ["P", 0.8842, 0.6138, 0.039], ["Ga", 0.006, 0.2504, 0.0091], ["In", 0.2477, 0.9913, 0.006], ["Ga", 0.0182, 0.7284, 0.0006], ["In", 0.2631, 0.5032, 0.9982], ["Ga", 0.4931, 0.2402, 0.0021], ["In", 0.7253, 0.0461, 0.9929], ["Ga", 0.4876, 0.7709, 0.005], ["In", 0.7898, 0.452, 0.994], ["O", 0.5941, 0.9832, 0.7077], ["O", 0.0738, 0.1607, 0.837], ["O", 0.2135, 0.7854, 0.4872], ["Ge", 0.7172, 0.5304, 0.8922], ["Ge", 0.7231, 0.5117, 0.466], ["O", 0.5638, 0.5648, 0.8899], ["O", 0.8351, 0.329, 0.5762], ["O", 0.36, 0.7657, 0.5505], ["O", 0.3899, 0.5627, 0.6968], ["Ge", 0.0439, 0.7095, 0.72], ["O", 0.4886, 0.4213, 0.6218], ["O", 0.1404, 0.7203, 0.5884], ["O", 0.9171, 0.2552, 0.89], ["O", 0.8083, 0.9243, 0.6402], ["O", 0.2074, 0.1746, 0.7177], ["O", 0.3271, 0.0006, 0.5332], ["O", 0.9089, 0.7736, 0.7063], ["Ge", 0.3889, 0.9346, 0.9274], ["Ge", 0.119, 0.644, 0.6344], ["O", 0.4305, 0.2717, 0.7303], ["Ge", 0.9984, 0.2258, 0.7983], ["Ge", 0.7851, 0.6533, 0.5494], ["O", 0.1099, 0.7883, 0.7581], ["O", 0.0247, 0.0363, 0.9132], ["O", 0.435, 0.7386, 0.7483], ["O", 0.8464, 0.4312, 0.449], ["Ge", 0.2916, 0.6315, 0.5623], ["O", 0.4712, 0.4969, 0.7704], ["O", 0.4949, 0.1715, 0.5742], ["Ge", 0.9485, 0.6707, 0.8653], ["Ge", 0.5964, 0.8394, 0.8238], ["Ge", 0.0214, 0.8813, 0.9196], ["O", 0.784, 0.2381, 0.7189], ["In", 0.4585, 0.3789, 0.5041], ["O", 0.9904, 0.1378, 0.7561], ["Ge", 0.6658, 0.0116, 0.9008], ["In", 0.4649, 0.2327, 0.6319], ["O", 0.7304, 0.1958, 0.5042], ["O", 0.0288, 0.3249, 0.6974], ["O", 0.7226, 0.0639, 0.7765], ["O", 0.0442, 0.2919, 0.6109], ["O", 0.0236, 0.3607, 0.5245], ["O", 0.4068, 0.8871, 0.4605], ["Ge", 0.2925, 0.2969, 0.7089], ["In", 0.1829, 0.6553, 0.9199], ["Ge", 0.6953, 0.0467, 0.4977], ["O", 0.6738, 0.9027, 0.8616], ["Ge", 0.9658, 0.0078, 0.5178], ["O", 0.6308, 0.3942, 0.4751], ["O", 0.3052, 0.0614, 0.9464], ["O", 0.2338, 0.6947, 0.8531], ["O", 0.8316, 0.4061, 0.6587], ["Ge", 0.2442, 0.2052, 0.9526], ["O", 0.0909, 0.5277, 0.4647], ["O", 0.7029, 0.7161, 0.6627], ["Ge", 0.3844, 0.5086, 0.6488], ["Ge", 0.0557, 0.1494, 0.7075], ["O", 0.737, 0.0632, 0.5759], ["O", 0.9376, 0.631, 0.5523], ["O", 0.5935, 0.8577, 0.5998], ["Ge", 0.4512, 0.0926, 0.5306], ["O", 0.5853, 0.3899, 0.5526], ["O", 0.2268, 0.4202, 0.7317], ["O", 0.6804, 0.1427, 0.8704], ["O", 0.9526, 0.8236, 0.8761], ["O", 0.6113, 0.175, 0.9743], ["O", 0.3501, 0.946, 0.8748], ["O", 0.1658, 0.2484, 0.9091], ["O", 0.536, 0.9816, 0.9262], ["Ge", 0.1602, 0.7112, 0.8032], ["Ge", 0.7185, 0.3203, 0.6789], ["O", 0.6176, 0.415, 0.7035], ["O", 0.0189, 0.6627, 0.817], ["O", 0.7153, 0.3914, 0.8663], ["O", 0.9857, 0.1245, 0.5516], ["O", 0.7995, 0.6247, 0.8599], ["Ge", 0.1392, 0.4439, 0.505], ["O", 0.4069, 0.4318, 0.4464], ["O", 0.0288, 0.8921, 0.5473], ["O", 0.7423, 0.63, 0.5003], ["Ge", 0.046, 0.1685, 0.8899], ["O", 0.323, 0.3483, 0.6594], ["O", 0.8394, 0.2423, 0.8103], ["O", 0.4209, 0.5397, 0.5504], ["O", 0.5029, 0.9476, 0.7894], ["O", 0.3761, 0.8692, 0.9768], ["O", 0.039, 0.033, 0.4733], ["O", 0.4794, 0.7467, 0.8316], ["Ge", 0.6352, 0.9552, 0.7563], ["O", 0.4444, 0.1974, 0.4929], ["O", 0.0365, 0.3692, 0.7843], ["O", 0.3359, 0.5528, 0.9373], ["Ge", 0.3485, 0.8007, 0.8571], ["Ge", 0.534, 0.3775, 0.7462], ["Ge", 0.5692, 0.7568, 0.6387], ["Ge", 0.3285, 0.863, 0.5086], ["O", 0.6432, 0.0597, 0.4473], ["O", 0.904, 0.3244, 0.9769], ["O", 0.6828, 0.5955, 0.5828], ["O", 0.5537, 0.675, 0.9667], ["O", 0.3453, 0.96, 0.7262], ["O", 0.1369, 0.6318, 0.9804], ["O", 0.7775, 0.0018, 0.9346], ["O", 0.685, 0.8244, 0.7798], ["Ge", 0.7316, 0.9254, 0.5939], ["Ge", 0.3729, 0.5971, 0.7483], ["O", 0.4567, 0.8248, 0.6663], ["O", 0.1499, 0.7081, 0.6807], ["O", 0.6202, 0.3008, 0.7811], ["O", 0.6486, 0.2413, 0.6411], ["O", 0.9597, 0.7361, 0.6267], ["In", 0.685, 0.2374, 0.5675], ["Ge", 0.7807, 0.2567, 0.8676], ["O", 0.8764, 0.8586, 0.441], ["O", 0.184, 0.5439, 0.542], ["O", 0.9535, 0.8285, 0.9628], ["O", 0.3503, 0.3028, 0.9718], ["O", 0.7683, 0.5306, 0.9396], ["Ge", 0.8427, 0.7866, 0.6596], ["Ge", 0.7396, 0.2132, 0.7683], ["Ge", 0.5482, 0.5152, 0.5817], ["O", 0.1701, 0.8387, 0.9217], ["O", 0.6408, 0.599, 0.432], ["Ge", 0.0743, 0.4284, 0.7378], ["O", 0.403, 0.758, 0.9069], ["O", 0.8188, 0.9627, 0.5085], ["O", 0.1366, 0.1596, 0.9876], ["O", 0.4941, 0.628, 0.6231], ["Ge", 0.9787, 0.3783, 0.6472], ["O", 0.4061, 0.0845, 0.6585], ["Ge", 0.4719, 0.6261, 0.9267], ["Ge", 0.3757, 0.8695, 0.7665], ["O", 0.0053, 0.5612, 0.7313], ["O", 0.0286, 0.5867, 0.8984], ["Ge", 0.9702, 0.2723, 0.5631], ["O", 0.0071, 0.0631, 0.6719], ["Ge", 0.4481, 0.9667, 0.6863], ["O", 0.2556, 0.3449, 0.4962], ["O", 0.2712, 0.5777, 0.6185], ["O", 0.2753, 0.8487, 0.8053], ["Ge", 0.9895, 0.7665, 0.5726], ["O", 0.046, 0.5149, 0.6458], ["O", 0.5677, 0.9913, 0.5215], ["O", 0.8084, 0.8027, 0.5682], ["O", 0.2428, 0.6014, 0.776]]}, "definitions": "The barrier for holes is the channel's valence edge less the insulator's, and that for electrons is the insulator's conduction edge less the channel's. By our own rule, the glass's valence edge passes over one filled level for every 20 anions, which in oxides usually puts it 0.2 to 0.7 eV under the highest, and with nitrogen can put it further. Its conduction edge passes over up to as many empty levels that are spread over fewer than ten atoms.", "run_times": ["r²SCAN and HSE06 on the channel's crystal in our DFT code (8 atoms): 85 s on 16 vCPUs (Intel Xeon).", "melt, quench and vibrations of the glass with PET-MAD, 6 runs (115 atoms): 875 to 4,370 s each on 4 vCPUs (AMD EPYC, Intel Xeon).", "r²SCAN relaxation of the glass in our DFT code, 6 runs (115 atoms): 143 to 921 s each on 16 vCPUs (AMD EPYC, Intel Xeon).", "levels of the glass in our DFT code, once with HSE06 and twice with dielectric-dependent PBE0, 6 runs (115 atoms): 534 to 955 s each on 16 vCPUs (AMD EPYC, Intel Xeon).", "melt and quench of the insulator on the channel with PET-MAD, 10 runs (233 atoms): 832 to 1,341 s each on 16 vCPUs (AMD EPYC, Intel Xeon).", "r²SCAN relaxation of the stack in our DFT code, 10 runs (233 atoms): 201 to 411 s each on 16 vCPUs (AMD EPYC, Intel Xeon)."]}